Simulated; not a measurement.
{"formula": "Rb2GaAs2", "space_group": "P2_1/c", "property": "band gap", "method": {"name": "HSE06, without phonons or spin–orbit coupling, but for the values that name the coupling", "program": "dft", "known_error": "In our tests on 150 semiconductors to which it gave 1 to 4 eV, HSE06 missed the measured gap by 0.3 eV on average, and was up to about 1 eV too narrow in ionic ones."}, "notes": ["Coordinates of k are in the reciprocal axes of the conventional cell."], "structure": {"cell": {"a": 8.946, "b": 14.69, "c": 11.629, "beta": 118.32}, "sites": [["Rb", "4e", 0.0005, 0.1139, 0.4322], ["Rb", "4e", 0.0817, 0.1349, 0.9049], ["Rb", "4e", 0.2837, 0.6098, 0.4728], ["Rb", "4e", 0.475, 0.6282, 0.9613], ["Ga", "4e", 0.3626, 0.2136, 0.7466], ["Ga", "4e", 0.4995, 0.5607, 0.2586], ["As", "4e", 0.1281, 0.1954, 0.2149], ["As", "4e", 0.2253, 0.0388, 0.2211], ["As", "4e", 0.3005, 0.0536, 0.7456], ["As", "4e", 0.3864, 0.7126, 0.2264]], "relaxed_in": "r²SCAN+rVV10", "starting_structure": "a measured one from the Crystallography Open Database"}, "values": {"band_gap_eV": 1.63, "gap_type": "indirect", "valence_top_at": "zone-boundary point k = (0.5, 0, 0)", "conduction_bottom_at": "Γ", "least_direct_gap_eV": 1.76, "least_direct_gap_at": "Γ", "band_gap_with_spin_orbit_eV": 1.63}, "ground_state": {"method": "r²SCAN+rVV10", "program": "dft", "energy_above_hull_meV_per_atom": 0, "band_gap_eV": 1.29, "magnetic_order": "none"}, "notes_on_the_results": {"notes": ["Spin–orbit coupling doesn't change the gap in r²SCAN on this structure, and so is taken not to change HSE06's."]}, "run_times": {"this_property": ["HSE06 single point with band energies (40 atoms, 4 k-points, bands at 7 k-points): 88 s on 32 vCPUs (Intel Xeon).", "r²SCAN single point (40 atoms, 8 k-points): 45 s on 4 vCPUs (Intel Xeon).", "r²SCAN single point (40 atoms, 40 k-points): 30 s on 16 vCPUs (Intel Xeon).", "r²SCAN single point with band energies, 3 runs (40 atoms, 8 k-points): from 31 s (bands at 22 k-points) to 43 s (bands at 20 k-points) on 16 vCPUs (Intel Xeon), summing to 1.9 min.", "r²SCAN+SOC single point with band energies (40 atoms, 8 k-points, with a search for the band edges over many further k-points): 2.5 min on 16 vCPUs (Intel Xeon).", "Together these used 2.2 vCPU-hours.", "Of these, the runs added for a study of the band edges with spin–orbit coupling (methods run: r²SCAN, r²SCAN+SOC) used 83 vCPU-minutes.", "A calculation may also rest on runs that weren't added for it."]}}